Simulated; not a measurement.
{"conductor": "HfSi2 (C49)", "space_group": "Cmcm (63)", "shape": "a free-standing wire along [100]", "atoms_in_the_bare_cut's_repeat": "Hf2Si4", "nominal_diameter_nm_at_r²SCAN's_lattice": 0.58, "series": ["The wires of HfSi2 (C49) along [100]"], "about": "The ballistic conductance counts the channels that are open along the current, with the atoms at rest. It's the most that this perfect periodic structure could pass, with ideal contacts, and isn't a resistivity: a real line conducts far less once it's longer than a mean free path, and roughness can scatter its surface's states most.", "method": "Plane-wave PAW DFT in VASP, in r²SCAN, PBEsol and RPBE, at 450 eV, with the datasets Si and Hf_pv, about 11 Å of vacuum and no dipole correction. The structure is r²SCAN's, and in PBEsol and RPBE it's scaled evenly to that method's own bulk volume, without being relaxed again. The self-consistent run, which gives the work function, has a Gaussian smearing of 0.06 eV, and k-points that span 60 Å or more. In its fixed potential we took the bands and their slopes at 90 k-points in r²SCAN, on a mesh that is 9 times as fine near the Fermi level. Our own script then continued each level linearly across its cell of that mesh, found the chemical potential at 300 K, and averaged the number of open channels over the electrons' energies. The bulk's values are calculated likewise, along the same direction. The nominal diameter and cross-section are those of a cylinder that holds the conductor's atoms at the bulk's mean volume for an atom. The excess energy is at 0 K, over as much of the bulk crystal as its atoms make. 1 fΩ m² is 10⁻¹⁵ Ω m², and one quantum is 77.5 µS.", "structure_found_by": "Of the round cuts of about this diameter through the crystal, we took the one that breaks the fewest bonds for its girth and keeps near the formula, by a count of bonds and not by DFT. It keeps r²SCAN's bulk lattice along its axis, in the shortest repeat. PBEsol relaxed all its atoms, both as cut and from a shaken start with no symmetry. The shaken one ended no lower, to within 4 meV, so r²SCAN then relaxed the other. Longer repeats and other packings weren't searched, so it needn't be the lowest form, and a real wire might reconstruct or break up. r²SCAN's relaxation has 0.1 eV of smearing, and k-points that span 80 Å or more. With those it also tried a start with parallel moments and one with mixed signs. The cell is 0.052 eV lower with moments, so it was relaxed again with them, and the other methods start from those. Each method's final run also started from larger moments, whose state is taken, with no further relaxation, if it's over 3 meV lower. r²SCAN was also searched again with its final run's settings, from parallel and mixed moments, and the lowest settled state is taken if it's over 3 meV lower, in that method alone and with no further relaxation. A gain of under 30 meV must also pass 3 meV on denser k-points, unless the first start too reaches that state there. Another magnetic order may be lower still. We also relaxed it once more from the start that gave r²SCAN's second state, but that didn't end clearly lower, so it isn't used.", "tests": "Our sums gave free electrons' exact conductance within 1% in one, two and three dimensions, but they can miscount at a node or a small gap, usually upwards, unless the mesh there is very fine. Several metals' bulk conductances are within about 1% of those that a second code, our DFT code, gave by another method, and CoSi's and CuAl2's within 3%. A finer mesh moved most tested bulks' by at most about 1%. In six wires, of Cu, Ru, Mo, NiAl, CoSi and NbAs, a cutoff of 600 eV, 5 Å more vacuum or denser k-points in the self-consistent run moved r²SCAN's conductance by at most 1.3%, its excess energy by 0.2% and its work function by 0.09 eV (2%). Two other settings matter more. ", "lab_check": "The conductance hasn't been checked against measurements. The work functions missed our check, on 24 clean faces of ten elements, in films of 1.5 nm or more, against Derry, Kern and Worth's recommended values (as arXiv:1902.07811 quotes them). On average r²SCAN's were 0.28 eV (5.9%) off, PBEsol's 0.20 eV (4.2%) and RPBE's 0.41 eV (8.7%), mostly too low, where our mark was 5%. Their changes between faces were 38 to 43% off, against a mark of 35%, though about 89% had the right sign.", "doubts": ["Some of these results are doubtful; see the notes after them."], "results": {"r²SCAN": {"ballistic_conductance_along": {"[100]": {"in_quanta_of_2e2_over_h": 1.51, "per_area_of_the_cross_section_per_fOhm_m2": 0.441, "the_bulk's_per_fOhm_m2": 0.365, "over_the_bulk's": 1.21, "quanta_with_the_chemical_potential_shifted_by_eV": {"-0.2": 3.13, "-0.1": 1.74, "+0.1": 1.66, "+0.2": 1.22}, "percent_in_the_up_spin": 34, "conductivity_over_the_bulk's_if_all_states_had_one_lifetime": 1.15}}, "density_of_states_at_the_chemical_potential_per_eV_and_atom_of_the_conductor": 0.194, "the_bulk's_density_of_states": 0.216, "work_function_eV": 3.89, "excess_energy_eV_per_atom": 1.555, "excess_energy_per_nominal_surface_J_m2": 2.24, "moments_in_the_atoms'_spheres_muB": {"least": -0.08, "most": 0.15, "sum": 0.36}, "another_state_of_the_spins": {"from": "a start from the relaxation's moments, so the values above are from larger starting moments", "the_cell's_energy_over_the_state_above_eV": 0.015, "moments_muB": {"least": 0.01, "most": 0.16, "sum": 0.46}, "check": "With k-points that span 150 Å that start too ended in the lower state, to judge by its moments, so the lower state is taken.", "conductance_per_area_per_fOhm_m2": {"[100]": 1.01}}}, "PBEsol": {"lengths_scaled_by": 0.9942, "ballistic_conductance_along": {"[100]": {"in_quanta_of_2e2_over_h": 3.48, "per_area_of_the_cross_section_per_fOhm_m2": 1.03, "the_bulk's_per_fOhm_m2": 0.375, "over_the_bulk's": 2.74, "quanta_with_the_chemical_potential_shifted_by_eV": {"-0.2": 4.69, "-0.1": 3.85, "+0.1": 2.82, "+0.2": 2.17}, "percent_in_the_up_spin": 43, "conductivity_over_the_bulk's_if_all_states_had_one_lifetime": 1.76}}, "density_of_states_at_the_chemical_potential_per_eV_and_atom_of_the_conductor": 0.768, "the_bulk's_density_of_states": 0.227, "work_function_eV": 3.93, "excess_energy_eV_per_atom": 1.613, "excess_energy_per_nominal_surface_J_m2": 2.35, "moments_in_the_atoms'_spheres_muB": {"least": 0.01, "most": 0.12, "sum": 0.38}}, "RPBE": {"lengths_scaled_by": 1.0101, "ballistic_conductance_along": {"[100]": {"in_quanta_of_2e2_over_h": 3.47, "per_area_of_the_cross_section_per_fOhm_m2": 0.993, "the_bulk's_per_fOhm_m2": 0.379, "over_the_bulk's": 2.62, "quanta_with_the_chemical_potential_shifted_by_eV": {"-0.2": 4.09, "-0.1": 3.53, "+0.1": 3.03, "+0.2": 2.39}, "percent_in_the_up_spin": 43, "conductivity_over_the_bulk's_if_all_states_had_one_lifetime": 1.85}}, "density_of_states_at_the_chemical_potential_per_eV_and_atom_of_the_conductor": 0.729, "the_bulk's_density_of_states": 0.244, "work_function_eV": 3.78, "excess_energy_eV_per_atom": 1.359, "excess_energy_per_nominal_surface_J_m2": 1.92, "moments_in_the_atoms'_spheres_muB": {"least": 0.01, "most": 0.13, "sum": 0.39}}, "PBEsol+SOC": {"no_result": "It's magnetic in PBEsol, and we added spin–orbit coupling only where there are no moments."}}, "agreement_on_the_conductance_per_area": {"[100]": {"range_across_methods_as_percent_of_their_mean": 71, "it_is": "above the bulk's in every method"}}, "inside_the_wire": {"about": "In r²SCAN. The shares of the conductance along [100] weigh each state by its projections on the atoms' spheres, which favour d orbitals.", "a_bond_joins_atoms_of_the_ideal_cut_within_A": 3.23, "percent_of_the_bulk's_bonds_lost": 46, "mean_change_in_a_bond's_length_percent": -4.9, "widest_distance_across_between_nuclei_A": 3.9, "percent_of_atoms_that_lost_a_bond": 100, "percent_of_the_conductance_on_those": 100}, "structure_in_r²SCAN": {"repeat_A": [[3.6583, 0.0, 0.0]], "currents'_directions": {"[100]": [1.0, 0.0, 0.0]}, "atoms_A": [["Si", 0.0, 3.825, 5.439], ["Hf", 0.0, 2.15, 7.48], ["Si", 1.829, 2.114, 5.636], ["Si", 1.829, 3.825, 8.079], ["Hf", 0.0, 5.501, 7.479], ["Si", 1.829, 5.536, 5.637]], "their_moments_muB": [0.16, 0.12, 0.01, 0.02, 0.12, 0.01]}, "notes_on_the_results": {"doubts": ["It has moments in r²SCAN, unlike the bulk in these runs. r²SCAN tends to overestimate a metal's moments, so they may be too large or spurious.", "In r²SCAN two starts ended in different states of the spins. "]}, "run_times": ["r²SCAN relaxation of a bulk crystal, in VASP, 2 runs (6 atoms): 126 to 372 s each on 16 vCPUs (AMD EPYC, Intel Xeon).", "r²SCAN bands of a bulk crystal, in VASP (6 atoms): 3,902 s on 32 vCPUs (Intel Xeon).", "PBEsol relaxation of a bulk crystal, in VASP, 2 runs (6 atoms): 68 to 197 s each on 16 vCPUs (Intel Xeon).", "PBEsol bands of a bulk crystal, in VASP (6 atoms): 1,772 s on 32 vCPUs (Intel Xeon).", "RPBE relaxation of a bulk crystal, in VASP, 2 runs (6 atoms): 61 to 312 s each on 16 vCPUs (AMD EPYC).", "RPBE bands of a bulk crystal, in VASP (6 atoms): 1,816 s on 32 vCPUs (AMD EPYC).", "PBEsol bands with spin–orbit coupling of a bulk crystal, in VASP (6 atoms): 18,335 s on 32 vCPUs (AMD EPYC).", "PBEsol relaxation of a wire, in VASP, 2 runs (6 atoms): 49 to 70 s each on 16 vCPUs (Intel Xeon).", "r²SCAN relaxation of a wire, in VASP, 2 runs (6 atoms): 77 to 321 s each on 16 vCPUs (AMD EPYC).", "r²SCAN single point of a wire, in VASP, 8 runs (6 atoms): 139 to 648 s each on 16 vCPUs (AMD EPYC, Intel Xeon).", "r²SCAN relaxation of a wire, in VASP, which ended unfinished (6 atoms): 721 s on 16 vCPUs (AMD EPYC).", "r²SCAN bands of a wire, in VASP, 2 runs (6 atoms): 571 to 972 s each on 16 vCPUs (AMD EPYC, Intel Xeon).", "r²SCAN single point of a bulk crystal, in VASP (6 atoms): 751 s on 16 vCPUs (Intel Xeon).", "PBEsol bands of a wire, in VASP (6 atoms): 255 s on 16 vCPUs (AMD EPYC).", "PBEsol single point of a wire, in VASP (6 atoms): 57 s on 16 vCPUs (AMD EPYC).", "PBEsol single point of a bulk crystal, in VASP (6 atoms): 313 s on 16 vCPUs (AMD EPYC).", "RPBE bands of a wire, in VASP (6 atoms): 251 s on 16 vCPUs (Intel Xeon).", "RPBE single point of a wire, in VASP (6 atoms): 158 s on 16 vCPUs (AMD EPYC).", "RPBE single point of a bulk crystal, in VASP (6 atoms): 207 s on 16 vCPUs (AMD EPYC).", "r²SCAN relaxation and then bands of a wire, in VASP (6 atoms): 1,107 s on 16 vCPUs (AMD EPYC)."]}